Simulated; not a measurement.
{"formula": "LaNiAl5", "space_group": "P4/mmm", "property": "orbital make-up of the electronic states", "method": {"name": "r²SCAN, with Löwdin's projections of the states", "program": "our DFT code", "known_error": "In our tests on 61 crystals, our DFT code and VASP agreed within 0.05 eV on a centre and 1 point on a share nine times in ten, but another choice of orbitals often changes a share by 10 to 60% of itself, and typically moves a centre by 0.1 eV, or by 0.3 for an early metal's d and 0.7 for a metal's p."}, "notes": ["Our DFT code projects the states on free atoms' orbitals, made orthogonal by Löwdin's method, and our own script averages over energy, so counts and shares are approximate.", "A shell's centre is the mean energy of the middle 80% of its filled states, over all its element's atoms, and its marks are the means around their 10% and 90% points. Its count includes its share of the bonds, so a formally empty shell has one too.", "Energies are from the Fermi level, and states are counted down to −12 eV, or −17 for La 5d and Al 3p. A shell may have gaps between its marks, so its centre is a mean and needn't be a level. Weight in a distant band can pull a mark far out, and the centre too.", "Densities of states are of both spins, and are converged to about 5%, except beside narrow peaks and in dips. Those at the Fermi level are averaged over about 0.1 eV, so beside a steep edge they take in its tail.", "The rest of the states lies in shells that aren't named, such as most elements' outer s, or in no orbital, as between the atoms. Most metals' empty p shells aren't projected on, so their neighbours' counts and shares take in part of that weight.", "The d shell of La is wide enough to take in part of the neighbours' states, so its weight in the filled states and at the Fermi level can be too high.", "The f shell of La is empty in the free atom, so its count is mixed in from other states, and its weight in the filled states and at the Fermi level depends much on the projection."], "values": {"filled_shells": {"La 5d": {"electrons_per_atom": 3.0, "centre_eV": -2.63, "lower_mark_eV": -5.9, "upper_mark_eV": -0.7}, "La 4f": {"electrons_per_atom": 0.2, "centre_eV": -1.6, "lower_mark_eV": -4.1, "upper_mark_eV": -0.2}, "Ni 3d": {"electrons_per_atom": 8.9, "centre_eV": -2.68, "lower_mark_eV": -3.7, "upper_mark_eV": -1.6}, "Al 3p": {"electrons_per_atom": 2.0, "centre_eV": -3.37, "lower_mark_eV": -8.4, "upper_mark_eV": -0.9}}, "states_at_the_fermi_level_per_eV_per_atom": 0.37, "mean_states_per_eV_per_atom_in_ranges_from_the_fermi_level": {"−1.5 to 0 eV": 0.38, "−0.3 to 0 eV": 0.29, "0 to 0.3 eV": 0.4, "0 to 1.5 eV": 0.41}, "shares_at_the_fermi_level_percent": {"Al 3p": 49, "La 5d": 18, "Ni 3d": 12, "La 4f": 6, "the rest": 16}, "states_at_the_fermi_level_per_eV_per_atom_of_its_element": {"La 5d": 0.47, "La 4f": 0.14, "Ni 3d": 0.31, "Al 3p": 0.25}}, "structure": {"cell": {"a": 4.299, "c": 7.019}, "sites": [["La", "1a", 0, 0, 0], ["Ni", "1b", 0, 0, 0.5], ["Al", "1c", 0.5, 0.5, 0], ["Al", "4i", 0, 0.5, 0.3141]], "relaxed_in": "r²SCAN", "starting_structure": "a calculated one from the Open Quantum Materials Database"}, "ground_state": {"method": "r²SCAN", "program": "our DFT code", "energy_above_hull_meV_per_atom": 131, "magnetic_order": "none"}, "notes_on_the_results": {"notes": ["Within 1.5 eV of the Fermi level the density of states, per eV and atom and averaged over about 0.1 eV, is highest (0.92) at the lower end of that range. Within 1.5 eV of the Fermi level it is lowest (0.26) at +0.40 eV."]}, "run_times": {"this_property": ["Our DFT code, r²SCAN single point with density of states (7 atoms, 320 k-points, 2,250-point k-mesh for the density of states): 39 s on 4 vCPUs (Intel Xeon)."]}}